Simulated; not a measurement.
{"formula": "YMgIn", "space_group": "P-62m", "property": "surface energy and work function", "of": {"face": "(1 1 -2 1)", "terminations": ["MgIn, with Y at 0.41 Å beneath it as cut", "2 In, with 2 Y at 0.19 Å beneath it as cut"]}, "method": {"name": "r²SCAN on a slab", "program": "dft", "known_error": "In our r²SCAN tests, work functions were 0.2 eV too low on average and up to 0.7 (37 faces of 16 crystals), and five elements' mean surface energies within 21% of measurement; compounds' are untested."}, "notes": ["The surface stress is rough: in our test on one face of a metal, it went from 0.8 to 1.9 N/m with the mesh and the thickness.", "The cut breaks 11.5 Y–Mg (3.38 to 3.67 Å), 9.0 Y–In (3.23 to 3.27 Å), 6.4 Mg–In (2.92 to 2.96 Å), 5.1 Y–Y (3.86 Å) and 2.6 Mg–Mg (3.14 Å) bonds per nm², for the two new faces together.", "The slab's two sides differ, so its energy and stress are their means, and any pair of numbers is in the order of the terminations.", "The slab is bare and stoichiometric. A learned potential (PET-OMat) chose its cut and starting positions, from which r²SCAN relaxed it, with its middle held. A reconstruction may have been missed, and no other thickness was tried."], "values": {"mean_surface_energy_J_per_m2": 1.09, "work_function_eV": [3.77, 3.96], "mean_tensile_surface_stress_averaged_over_directions_N_per_m": 0.6, "outer_atoms_move_out_from_slab_middle_A": [{"Mg": -0.03, "In": -0.05}, {"In": -0.02}]}, "structure": {"cell": {"a": 7.523, "c": 4.666}, "sites": [["Y", "3f", 0.4341, 0, 0], ["Mg", "3g", 0.7587, 0, 0.5], ["In", "1a", 0, 0, 0], ["In", "2d", "1/3", "2/3", 0.5]], "relaxed_in": "r²SCAN", "starting_structure": "a calculated one from the Materials Project", "slab": {"atoms": 36, "thickness_A": 11.7, "surface_cell": {"a": 8.85, "b": 8.85, "gamma": 94.8}}}, "ground_state": {"method": "r²SCAN", "program": "dft", "energy_above_hull_meV_per_atom": 0, "magnetic_order": "none"}, "run_times": {"this_property": ["The learned potential PET-OMat, first guess at the structure, which DFT may not use (9 atoms): 10 s on 4 vCPUs (AMD EPYC).", "The learned potential PET-OMat, screening and relaxations of candidate slabs, 3 runs (at most 112 atoms): from 28 s (1 face) to 2.5 min (11 faces) on 16 vCPUs (AMD EPYC), summing to 3.9 min.", "r²SCAN relaxation in a fixed cell, 4 runs (cell with vacuum): from 33 s (18 atoms, 40 k-points, 5 steps) to 65 s (36 atoms, 25 k-points, 4 steps) on 16 vCPUs (AMD EPYC), summing to 3.0 min.", "r²SCAN single point, 4 runs (cell with vacuum): from 27 s (27 atoms, 64 k-points) to 65 s (36 atoms, 49 k-points) on 16 vCPUs (AMD EPYC), summing to 2.7 min.", "r²SCAN single point, 3 runs (9 atoms): from 32 s (896 k-points) to 1.8 min (1,127 k-points) on 4 vCPUs (AMD EPYC), summing to 4.0 min.", "Together these used 2.8 vCPU-hours.", "These runs were for 4 cuts of its faces together."]}}